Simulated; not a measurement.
{"title": "AsH₂* + H* → AsH* + H₂(g), at the two atoms of one dimer (Ge–AsH₂ and Ge–H) on otherwise H-covered Si(001)-2×1", "sort": "elimination from an adsorbed fragment", "process": "epitaxy on Si from the vapour, or its doping, pretreatment or contamination", "equation": "AsH₂* + H* → AsH* + H₂(g)", "surface": "H-covered Si(001)-2×1: rows of dimers, eight to a cell. Each dangling bond bears H, except at the reacting site. The site is the two atoms of one dimer (Ge and Ge), of which the first bears AsH₂ and the second H. In the equation, * marks a group on the surface.", "series": [{"series": "elimination from an adsorbed fragment, as the reaction changes (crystal: Si; face: (001)-2×1; cover of the other sites: H; site: the two atoms of one dimer; site's atoms: Ge and Ge)", "what_changes": "the reaction", "here": "AsH₂* + H* → AsH* + H₂(g), at the two atoms of one dimer (Ge–AsH₂ and Ge–H)"}, {"series": "elimination from an adsorbed fragment, as the site's atoms change (reaction: AsH₂* + H* → AsH* + H₂(g); crystal: Si; face: (001)-2×1; cover of the other sites: H; site: the two atoms of one dimer)", "what_changes": "the site's atoms", "here": "at the two atoms of one dimer (Ge–AsH₂ and Ge–H)"}, {"series": "elimination from an adsorbed fragment, as the face changes (reaction: AsH₂* + H* → AsH* + H₂(g); crystal: Si; cover of the other sites: H; site's atoms: Ge and Ge)", "what_changes": "the face", "here": "(001)-2×1, at the two atoms of one dimer (Ge–AsH₂ and Ge–H)"}, {"series": "elimination from an adsorbed fragment, as the site changes (reaction: AsH₂* + H* → AsH* + H₂(g); crystal: Si; face: (001)-2×1; cover of the other sites: H; site's atoms: Ge and Ge)", "what_changes": "the site", "here": "at the two atoms of one dimer (Ge–AsH₂ and Ge–H)"}], "method": {"slab": "The slab has 7 atomic layers, and was built at the bulk's r²SCAN+rVV10 lattice constants. Its lowest two layers are held, as is the underside's ending of H. The top's reconstruction and cover were chosen, and weren't tested against others. For this record DFT relaxed all but the 64 held atoms of the slab's 162 (Ge₂Si₁₁₀AsH₄₉), in a periodic cell of 15.37 by 15.37 Å at 90° (2.36 nm²) that is 25 Å high.", "dft": "Plane-wave PAW DFT in our DFT code, with a cutoff of 510 eV (around which the plane waves fade out), the single k-point (0.25, 0.25), Gaussian smearing of 0.02 eV and a dipole correction. Each gas is one molecule in a box, at the same cutoff. Structures were converged on r²SCAN+rVV10's own forces, to 0.03 eV/Å unless a doubt says otherwise, by our optimiser, in which a learned potential only chooses the next point. Each energy is then a single point with a search for lower electronic states, magnetic ones included. The values in HSE06-D3(BJ), rev-vdW-DF2 and RPBE are such single points on r²SCAN+rVV10's structures, and not those methods' own minima or saddles. RPBE has no dispersion term, so can put a state that dispersion binds, as it does a large adsorbed molecule, far too high.", "search": "Paths were searched with the potential PET-MAD (PET-MAD-S 1.6, learned from r²SCAN without spin), with D3(BJ) added. From 4 choices of reacting atoms it relaxed 96 poses with the bonds half made, tried to climb from 6 of them to saddles, and drove the bonds from 10 other starts, and found 11 paths, repeats included. The choices were of these sorts: the group's H leaves with the other site's H; the group's H leaves with the other site's H, and its As atom bonds to that site. 2 of the lowest paths were then tried in DFT. The record gives one that runs downhill from the gas if there is one, and otherwise the lowest, preferring those without side reactions. Each saddle has a negative curvature in DFT, and was followed down on both sides. A lower path, or another reaction altogether, may exist.", "zero_point_terms": "They are harmonic, from the vibrations of 8 atoms at and around the reacting bonds, with all the others held. Each is for r²SCAN+rVV10's own states, and needn't suit a method whose value is between others.", "warnings": "The optimiser's points go through the program's interface for dynamics, which can warn of a trajectory's energy whenever the search jumps to an unrelated structure. A real change of electronic state at a given structure shows against its single point, and is then listed as a doubt."}, "known_errors": ["This sort of step hasn't been checked against measurements. Where 17 of our saddles' energies from the gas were set against experiments, mostly for small molecules on silicon and metals, r²SCAN+rVV10 was off by 0.38 eV on average (70% of their mean size), and too low in 16. On the same structures the error was 0.30 eV (55%) in rev-vdW-DF2, 0.28 eV (51%) in RPBE.", "In 94 random steps of this kind, a second search with two to four times the tries found a path more than 0.1 eV lower, or one with no barrier, in 6, where barriers averaged 1.0 eV. Six slower ones hadn't ended, and neither search can find a mechanism that wasn't among its routes.", "On our structures, mostly of non-metals, VASP's single points repeated 133 of r²SCAN+rVV10's barriers to 0.008 eV on average (1% of their mean size), and 159 reaction energies to 0.012 eV (1%). A finer k-mesh moved such values by under 0.01 eV on average (under 1%), and by 0.17 eV at most.", "Energies are electronic ones, extrapolated to no smearing, with no zero-point, thermal or entropy terms and no spin–orbit coupling. They hold for this slab and coverage, and the slab's size wasn't varied for this case."], "doubts": ["Some of these results are doubtful; see the notes after them."], "reacting_bonds": {"site_and_mechanism": "the group's H leaves with the other site's H", "bonds_to_form": ["H162–H159"], "bonds_to_break": ["As160–H162", "Ge12–H159"]}, "outcome": "One saddle was found on the path.", "values": [{"quantity": "barrier", "definition": "The energy of the saddle less that of the surface before the step.", "eV": {"r²SCAN+rVV10": 1.8, "HSE06-D3(BJ)": 1.86, "rev-vdW-DF2": 1.56, "RPBE": 1.6}, "agreement": "The slab's 3 methods with dispersion span 0.30 eV, or 17% of r²SCAN+rVV10's value.", "zero_point_term_to_add_eV": {"r²SCAN+rVV10": -0.1}}, {"quantity": "reverse barrier", "definition": "The energy of the saddle less that of the path's end.", "eV": {"r²SCAN+rVV10": 0.06, "HSE06-D3(BJ)": 0.07, "rev-vdW-DF2": -0.05, "RPBE": 0.06}, "agreement": "The slab's 3 methods with dispersion disagree on the sign, and span 0.12 eV.", "zero_point_term_to_add_eV": {"r²SCAN+rVV10": 0.04}}, {"quantity": "largest rise", "definition": "Each method's own largest rise from one state to a later one, between the reactants and the products, among the states that it calculated. In r²SCAN+rVV10 it's from the surface before the step to the saddle.", "eV": {"r²SCAN+rVV10": 1.8, "HSE06-D3(BJ)": 1.86, "rev-vdW-DF2": 1.67, "RPBE": 1.6}, "agreement": "The slab's 3 methods with dispersion span 0.19 eV, or 11% of r²SCAN+rVV10's value.", "zero_point_term_to_add_eV": {"r²SCAN+rVV10": -0.1}}, {"quantity": "reaction energy", "definition": "The energy of the products apart less that of the surface before the step. It's negative where the step releases energy. The surface after was relaxed from this path's end, and may not be in its lowest form.", "eV": {"r²SCAN+rVV10": 1.77, "HSE06-D3(BJ)": 1.84, "rev-vdW-DF2": 1.67, "RPBE": 1.51}, "agreement": "The slab's 3 methods with dispersion agree on the sign, and span 0.17 eV, or 10% of r²SCAN+rVV10's value. RPBE, without dispersion, has the same sign as r²SCAN+rVV10.", "zero_point_term_to_add_eV": {"r²SCAN+rVV10": -0.17}}, {"quantity": "reaction energy to the lowest product found", "definition": "The same equation's energy, to the lowest product of a separate search over sites and conformers, which a learned potential proposed and DFT relaxed. No path to that product was calculated. This case's series take this value. Its route or site, before it relaxed: the group's H leaves with the other site's H, and its As atom bonds to that site. In it Ge12 is bonded to Si24, Si28, As160 and Ge11; As160 is bonded to H162, Ge11 and Ge12. Its total moment in r²SCAN+rVV10 is 0.0 μB, unlike that of the surface after the step.", "eV": {"r²SCAN+rVV10": 0.85, "HSE06-D3(BJ)": 0.93, "rev-vdW-DF2": 0.73, "RPBE": 0.69}, "agreement": "The slab's 3 methods with dispersion agree on the sign, and span 0.20 eV, or 24% of r²SCAN+rVV10's value. RPBE, without dispersion, has the same sign as r²SCAN+rVV10."}, {"quantity": "reaction energy before anything leaves", "definition": "The energy of the path's end less that of the surface before the step.", "eV": {"r²SCAN+rVV10": 1.74, "HSE06-D3(BJ)": 1.79, "rev-vdW-DF2": 1.61, "RPBE": 1.54}, "agreement": "The slab's 3 methods with dispersion agree on the sign, and span 0.18 eV, or 10% of r²SCAN+rVV10's value. RPBE, without dispersion, has the same sign as r²SCAN+rVV10.", "zero_point_term_to_add_eV": {"r²SCAN+rVV10": -0.14}}, {"quantity": "desorption energy of what leaves", "definition": "The energy of the products apart less that of the path's end. It includes the surface's relaxation afterwards, and no barrier to it was searched for.", "eV": {"r²SCAN+rVV10": 0.02, "HSE06-D3(BJ)": 0.05, "rev-vdW-DF2": 0.06, "RPBE": -0.03}, "agreement": "The slab's 3 methods with dispersion agree on the sign, and span 0.04 eV.", "zero_point_term_to_add_eV": {"r²SCAN+rVV10": -0.03}}], "rate_constants": {"about": "log₁₀ of rates in s⁻¹ over one saddle at one site, by harmonic transition-state theory. Each takes its method's energies, and r²SCAN+rVV10's quantum vibrations of the atoms that the zero-point terms cover, with those under 50 cm⁻¹ raised to that. The spread is that of the methods with dispersion. It isn't the whole error, since tunnelling, other paths, anharmonic motion and the other atoms' entropy are left out. None is given where a barrier is too low for the theory, or from a molecule that the method binds by under 3kT. They haven't been checked against measurements, and aren't rates of growth or etching.", "tables": [{"of": "From the surface before the step over the saddle.", "rates": [{"celsius": 400, "log10_per_second": {"r²SCAN+rVV10": 0.8, "HSE06-D3(BJ)": 0.3, "rev-vdW-DF2": 2.6, "RPBE": 2.3}, "spread_in_decades": 2.3}, {"celsius": 600, "log10_per_second": {"r²SCAN+rVV10": 3.9, "HSE06-D3(BJ)": 3.5, "rev-vdW-DF2": 5.3, "RPBE": 5.0}, "spread_in_decades": 1.8}, {"celsius": 800, "log10_per_second": {"r²SCAN+rVV10": 5.8, "HSE06-D3(BJ)": 5.5, "rev-vdW-DF2": 7.0, "RPBE": 6.8}, "spread_in_decades": 1.5}, {"celsius": 1000, "log10_per_second": {"r²SCAN+rVV10": 7.2, "HSE06-D3(BJ)": 6.9, "rev-vdW-DF2": 8.1, "RPBE": 8.0}, "spread_in_decades": 1.2}]}]}, "notes": ["rev-vdW-DF2's values are less sure, since the program warned of the surface after the step (changed spin, misaligned moment).", "In rev-vdW-DF2 the atoms' moments differ much from r²SCAN+rVV10's in the saddle."], "states": {"about": "All of these are r²SCAN+rVV10's, unless a key names another method. An atom's number is its place in the cell, and a bonded neighbour is any atom within about 1.3 times the sum of the covalent radii, which at a saddle can be a mere contact. Energies count from the surface before the step, with any arriving gas far away. An imaginary wavenumber is from DFT's curvature along a direction that the optimiser's model gave, so its size is a lower limit. Stiff vibrations are the harmonic ones above 1300 cm⁻¹, of the atoms around the reacting bonds alone. Bader's charges are left out where their basins were doubtful, and on a slab with covalent bonds between like atoms, where their signs can mislead. Löwdin's are on another scale, and are too positive by the electrons that their orbitals miss, as their mean shows. Atoms' moments are Hirshfeld's. A slab's gap and edges are those of the whole thin slab at its k-points, surface states and underside included, so they aren't the material's own. Those points omit Γ, so they can overstate even the slab's gap, and serve only to compare states. Where a molecule has no bound empty level, its LUMO is a state of its box. The dipole is the whole cell's, and is positive where its positive end is on top.", "in_order": [{"state": "the surface before the step", "is": "a minimum", "energy_eV": 0.0, "lengths_Å": {"H162–H159": 3.49, "As160–H162": 1.52, "Ge12–H159": 1.54}, "stiff_vibrations_per_cm": [2060, 2164, 2177], "bonded_neighbours_Å": {"Ge12": "H159 1.54, Si24 2.39, Si28 2.39, Ge11 2.50", "H159": "Ge12 1.54", "As160": "H162 1.52, H161 1.52, Ge11 2.44", "H162": "As160 1.52"}, "loewdin_charges_e": {"Ge12": 0.05, "H159": -0.01, "As160": 0.04, "H162": 0.03, "mean of all atoms": 0.04}, "gap_eV": {"r²SCAN+rVV10": 1.99, "HSE06-D3(BJ)": 2.44}, "band_edges_from_the_vacuum_eV": {"r²SCAN+rVV10": {"highest_filled": -5.35, "lowest_empty": -3.37}, "HSE06-D3(BJ)": {"highest_filled": -5.6, "lowest_empty": -3.16}}, "dipole_e_Å": 0.23}, {"state": "the path's start", "is": "a minimum", "energy_eV": 0.0, "lengths_Å": {"H162–H159": 3.61, "As160–H162": 1.52, "Ge12–H159": 1.54}}, {"state": "the saddle", "is": "a saddle", "energy_eV": 1.8, "lengths_Å": {"H162–H159": 0.78, "As160–H162": 2.41, "Ge12–H159": 2.42}, "angles_deg": {"As160–H162–H159": 138, "Ge12–H159–H162": 128}, "imaginary_wavenumber_per_cm": 256, "stiff_vibrations_per_cm": [2144, 3590], "bonded_neighbours_Å": {"Ge12": "Si28 2.40, Si24 2.40, Ge11 2.55", "H159": "H162 0.78", "As160": "H161 1.53, Ge11 2.39", "H162": "H159 0.78"}, "loewdin_charges_e": {"Ge12": 0.02, "H159": 0.02, "As160": 0.0, "H162": 0.02, "mean of all atoms": 0.04}, "moments_muB": {"cell": 0.0, "As160": -0.6, "Ge12": 0.35}, "gap_eV": {"r²SCAN+rVV10": 1.06, "HSE06-D3(BJ)": 1.4}, "dipole_e_Å": 0.14}, {"state": "the path's end", "is": "a minimum", "energy_eV": 1.74, "lengths_Å": {"H162–H159": 0.75, "As160–H162": 3.17, "Ge12–H159": 3.14}, "stiff_vibrations_per_cm": [2142, 4351], "bonded_neighbours_Å": {"Ge12": "Si24 2.40, Si28 2.40, Ge11 2.54", "H159": "H162 0.75", "As160": "H161 1.53, Ge11 2.40", "H162": "H159 0.75"}, "loewdin_charges_e": {"Ge12": -0.01, "H159": 0.03, "As160": 0.02, "H162": 0.04, "mean of all atoms": 0.04}, "moments_muB": {"cell": 0.0, "As160": -0.77, "Ge12": 0.48}, "gap_eV": {"r²SCAN+rVV10": 1.01, "HSE06-D3(BJ)": 1.36}, "dipole_e_Å": 0.17}, {"state": "the surface after the step", "is": "a minimum", "stiff_vibrations_per_cm": [2144], "bonded_neighbours_Å": {"Ge12": "Si24 2.40, Si28 2.40, Ge11 2.54", "As160": "H161 1.53, Ge11 2.40"}, "loewdin_charges_e": {"Ge12": -0.02, "As160": 0.02, "mean of all atoms": 0.04}, "moments_muB": {"cell": 2.0, "As160": 0.8, "Ge12": 0.6}, "gap_eV": {"r²SCAN+rVV10": 0.96, "HSE06-D3(BJ)": 1.33}, "band_edges_from_the_vacuum_eV": {"r²SCAN+rVV10": {"highest_filled": -5.15, "lowest_empty": -4.19}, "HSE06-D3(BJ)": {"highest_filled": -5.32, "lowest_empty": -3.99}}, "dipole_e_Å": 0.16}, {"state": "the leaving gas", "is": "a molecule of H₂", "lengths_Å": {"H162–H159": 0.74}, "stiff_vibrations_per_cm": [4431], "bonded_neighbours_Å": {"H159": "H162 0.74", "H162": "H159 0.74"}, "loewdin_charges_e": {"H159": 0.04, "H162": 0.04, "mean of all atoms": 0.04}, "homo_lumo_gap_eV": {"r²SCAN+rVV10": 10.91, "HSE06-D3(BJ)": 11.48}}]}, "structures": {"about": "Positions in Å of the reacting groups and the atoms that hold them, with the vacuum along +z. The slab is periodic in its plane, so two bonded atoms may be printed a cell apart. The minima and saddles are r²SCAN+rVV10's.", "the path's start": "Ge11 8.36 7.69 15.03; Ge12 10.86 7.69 15.03; Si24 11.43 5.74 13.77; Si28 11.43 9.63 13.77; H159 11.41 7.69 16.46; As160 7.28 7.65 17.22; H161 8.20 6.54 17.73; H162 8.20 8.72 17.78", "the saddle": "Ge11 8.25 7.69 15.05; Ge12 10.79 7.69 15.04; Si24 11.44 5.74 13.78; Si28 11.44 9.63 13.77; H159 10.37 7.87 17.42; As160 7.33 7.82 17.25; H161 7.53 6.32 17.46; H162 9.68 7.95 17.78", "the path's end": "Ge11 8.29 7.69 15.05; Ge12 10.84 7.69 15.04; Si24 11.43 5.74 13.77; Si28 11.43 9.63 13.77; H159 10.55 8.09 18.14; As160 7.10 7.77 17.14; H161 7.39 6.30 17.42; H162 9.92 8.18 18.53"}, "notes_on_the_results": {"doubts": ["On this path the group's As atom doesn't bond to the site that has lost its H. So the path's reaction energy, and any reverse barrier, are those of a form that lies well above the lowest product.", "The total spin changes between the path's end and the products apart. The crossing between the spin states wasn't calculated, and may lie higher or slow the step.", "The program warned of the electronic state or energy of the surface after the step (misaligned moment)."]}, "run_times": ["relaxations with the learned potential PET-MAD and D3(BJ) (162 atoms): 35 s on 8 vCPUs (AMD EPYC).", "search for the step's paths with the learned potential PET-MAD and D3(BJ) (162 atoms): 3,013 s on 16 vCPUs (Intel Xeon).", "r²SCAN+rVV10 relaxation in our DFT code, with the learned potential PET-MAD choosing the steps, 3 runs (160 to 162 atoms): 55 to 347 s each on 16 vCPUs (AMD EPYC, Intel Xeon).", "r²SCAN+rVV10 single point in our DFT code, with a search for lower electronic states, 11 runs (160 to 162 atoms): 153 to 801 s each on 16 vCPUs (AMD EPYC, Intel Xeon).", "r²SCAN+rVV10 search for saddles and their ends in our DFT code, with the learned potential PET-MAD choosing the steps, 2 runs (162 atoms): 2,180 to 6,809 s each on 16 vCPUs (AMD EPYC, Intel Xeon).", "r²SCAN+rVV10 relaxation of a molecule in our DFT code, with the learned potential PET-MAD choosing the steps (2 atoms): 20 s on 8 vCPUs (AMD EPYC).", "r²SCAN+rVV10 single point of a molecule in our DFT code, with a search for lower electronic states (2 atoms): 23 s on 8 vCPUs (AMD EPYC).", "rev-vdW-DF2 single point of a molecule in our DFT code, with a search for lower electronic states (2 atoms): 15 s on 8 vCPUs (AMD EPYC).", "RPBE single point of a molecule in our DFT code, with a search for lower electronic states (2 atoms): 10 s on 8 vCPUs (AMD EPYC).", "HSE06-D3(BJ) single point of a molecule in our DFT code, with a search for lower electronic states (2 atoms): 16 s on 8 vCPUs (AMD EPYC).", "rev-vdW-DF2 single point in our DFT code, with a search for lower electronic states, 2 runs (160 to 162 atoms): 162 to 257 s each on 16 vCPUs (AMD EPYC, Intel Xeon).", "RPBE single point in our DFT code, with a search for lower electronic states, 2 runs (160 to 162 atoms): 64 to 110 s each on 16 vCPUs (AMD EPYC, Intel Xeon).", "HSE06-D3(BJ) single point in our DFT code, with a search for lower electronic states (162 atoms): 26 s on one H200.", "rev-vdW-DF2 single points on 3 structures in our DFT code, with a search for lower electronic states (162 atoms): 704 s on 16 vCPUs (AMD EPYC).", "RPBE single points on 3 structures in our DFT code, with a search for lower electronic states (162 atoms): 844 s on 16 vCPUs (AMD EPYC).", "HSE06-D3(BJ) single points on 3 structures in our DFT code, with a search for lower electronic states (162 atoms): 73 s on one H200.", "r²SCAN+rVV10 force constants by finite differences in our DFT code, 4 runs (160 to 162 atoms): 1,118 to 2,697 s each on 16 vCPUs (AMD EPYC).", "r²SCAN+rVV10 force constants by finite differences in our DFT code (2 atoms): 32 s on 8 vCPUs (AMD EPYC).", "search for the lowest product with the learned potential PET-MAD and D3(BJ) (162 atoms): 174 s on 16 vCPUs (Intel Xeon).", "HSE06-D3(BJ) single point in our DFT code, with a search for lower electronic states (160 atoms): 560 s on 16 vCPUs (AMD EPYC).", "a run of our DFT code that needed more memory (160 atoms): 2,656 s on 16 vCPUs (Intel Xeon).", "ωB97M-V single point in our DFT code, with a search for lower electronic states (160 atoms): 934 s on 32 vCPUs (AMD EPYC)."]}